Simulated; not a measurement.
{"formula": "Ba2Ga3Si", "space_group": "P-6m2", "property": "electric field gradients and quadrupole couplings", "method": {"name": "r²SCAN", "program": "dft", "known_error": "In our tests on 74 crystals, 83 quadrupole couplings of various elements lay typically 10% from the measured ones, and within 25% four times in five, though small ones can be far off."}, "notes": ["The gradients are for atoms at rest. Vzz is the tensor's principal value of largest size. A coupling is the size of eQVzz/h, for the isotope's tabulated quadrupole moment Q (Stone, IAEA, INDC(NDS)-0833, 2021). A site's number counts its element's sites in the structure's order."], "caution": "Some of these results are doubtful; see the notes after them.", "values": {"sites": {"Ba": {"Vzz_1e21_V_per_m2": -2.77, "asymmetry": 0.0, "isotope": "137Ba", "quadrupole_coupling_size_MHz": 15.8, "highest_NQR_line_MHz": 7.91}, "Ga1": {"Vzz_1e21_V_per_m2": 3.29, "asymmetry": 0.0, "Vzz_axis": "along c", "isotope": "69Ga", "quadrupole_coupling_size_MHz": 13.6, "highest_NQR_line_MHz": 6.8}, "Ga2": {"Vzz_1e21_V_per_m2": -0.61, "asymmetry": 0.0, "Vzz_axis": "along c", "isotope": "69Ga", "quadrupole_coupling_size_MHz": 2.52, "highest_NQR_line_MHz": 1.26}, "Ga3": {"Vzz_1e21_V_per_m2": 3.99, "asymmetry": 0.0, "Vzz_axis": "along c", "isotope": "69Ga", "quadrupole_coupling_size_MHz": 16.5, "highest_NQR_line_MHz": 8.25}, "Si": {"Vzz_1e21_V_per_m2": -2.58, "asymmetry": 0.0}}}, "structure": {"cell": {"a": 4.327, "c": 10.3}, "sites": [["Ba", "2g", 0, 0, 0.2494], ["Ga", "1c", "1/3", "2/3", 0], ["Ga", "1d", "1/3", "2/3", 0.5], ["Ga", "1e", "2/3", "1/3", 0], ["Si", "1f", "2/3", "1/3", 0.5]], "relaxed_in": "r²SCAN", "starting_structure": "a calculated one, made by putting other elements into a structure from the Materials Project or the Crystallography Open Database and relaxing it with the learned potential PET-OMat"}, "ground_state": {"method": "r²SCAN", "program": "dft", "energy_above_hull_meV_per_atom": 30, "magnetic_order": "none"}, "notes_on_the_results": {"notes": ["At Ga1, a coarser mesh of k-points changes the gradient by 10%.", "At Ga2, a coarser mesh of k-points changes the gradient by 7%.", "At Ga3, a coarser mesh of k-points changes the gradient by 8%.", "By Löwdin's projections, Ga1's p orbital along the axis of Vzz holds 0.78 electrons, and the two across it 0.74 each on average; Ga2's p orbital along the axis of Vzz holds 0.86 electrons, and the two across it 0.71 each on average; Ga3's p orbital along the axis of Vzz holds 0.77 electrons, and the two across it 0.74 each on average. These counts move charge from anions to cations, so they compare only between sites with like neighbours, and to about 0.03 electron. In our tests an imbalance of under 0.2 electron followed the gradient poorly.", "At Ba and Si, a coarser mesh of k-points may change the gradient by up to a quarter, or by 0.04 × 10²¹ V/m² where it is small.", "The remaining notes are on the crystal's structure and ground state.", "The crystal lies 30 meV per atom above another structure of this formula, one from OQMD in space group Fmmm."]}, "run_times": {"this_property": ["r²SCAN single point with electric field gradients (6 atoms, 2,888 k-points): 13 s on 16 vCPUs (AMD EPYC).", "r²SCAN single point with electric field gradients (6 atoms, 1,575 k-points): 25 s on 4 vCPUs (AMD EPYC).", "r²SCAN single point (6 atoms, 720 k-points): 15 s on 4 vCPUs (AMD EPYC).", "Together these used 6.1 vCPU-minutes."]}}